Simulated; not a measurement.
{"formula": "Ag3In(PO4)2", "space_group": "C2/m", "property": "a calculation that gave no result", "of": {"calculation": "the vibrations' shifts with pressure"}, "method": {"name": "the vibrations' shifts with pressure, for the crystal as relaxed in r²SCAN", "program": "dft"}, "notes": ["The remaining notes are on the crystal's structure and ground state.", "r²SCAN puts Cu's and Ag's filled d levels too high, so such a compound's gap is typically 0.8 to 1.5 eV too narrow, and can close."], "caution": "Some of these results are doubtful; see the notes after them.", "structure": {"cell": {"a": 8.731, "b": 5.52, "c": 7.36, "beta": 94.56}, "sites": [["Ag", "2a", 0, 0, 0], ["Ag", "4i", 0.338, 0, 0.83], ["In", "2c", 0, 0, 0.5], ["P", "4i", 0.3385, 0, 0.2926], ["O", "4i", 0.2383, 0, 0.4528], ["O", "4i", 0.2415, 0, 0.1089], ["O", "8j", 0.0545, 0.274, 0.7032]], "relaxed_in": "r²SCAN", "starting_structure": "a calculated one from the Materials Project"}, "ground_state": {"method": "r²SCAN", "program": "dft", "energy_above_hull_meV_per_atom": 5, "magnetic_order": "none"}, "notes_on_the_results": {"notes": ["No shifts with pressure are given, since the cell's shape doesn't follow smoothly."]}, "run_times": {"this_calculation": ["r²SCAN relaxation in a fixed cell, 9 runs (14 atoms, 245 k-points): from 11 s (2 steps) to 26 s (7 steps) on 16 vCPUs (AMD EPYC), summing to 3.2 min."]}}